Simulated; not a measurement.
{"formula": "NiAl", "space_group": "Pm-3m", "property": "relaxed structure and ground state", "method": {"name": "rev-vdW-DF2", "program": "VASP 6.6.1", "in_general": "The crystal is relaxed with density functional theory in VASP, a plane-wave PAW code, using rev-vdW-DF2, a nonlocal van der Waals functional, with spin. DFT starts from a learned potential's guess (PET-MAD or PET-OMat) where that lies near the starting structure, and from the starting structure too where the guess goes far. A few collinear magnetic orders are tried wherever a moment survives, and the relaxation keeps the starting symmetry unless such an order lowers it. All this is at 0 K, for perfectly ordered crystals, without zero-point energy, spin–orbit coupling or a Hubbard U. VASP gives the energies, forces and stresses, and our own optimiser moves the atoms and the cell, with the stress corrected for the finite cutoff."}, "values": {"volume_Å3_per_atom": 11.93, "density_g_per_cm3": 5.96, "formation_energy_eV_per_atom": -0.666, "band_gap_eV": 0.0, "magnetic_order": "none"}, "structure": {"cell": {"a": 2.879}, "sites": [["Ni", "1a", 0, 0, 0], ["Al", "1b", 0.5, 0.5, 0.5]], "relaxed_in": "rev-vdW-DF2", "starting_structure": "a measured one from the Crystallography Open Database", "before_relaxation": {"space_group": "Pm-3m", "cell": {"a": 2.881}, "sites": [["Ni", "1a", 0, 0, 0], ["Al", "1b", 0.5, 0.5, 0.5]]}}, "measured": ["Measured at an unlisted temperature: a = 2.881 Å (Wyckoff, Crystal Structures, volume 1, 1963; COD 9008802). The relaxed volume is 0.2% smaller."], "notes_on_the_results": {"notes": ["Relaxed NiAl: space group Pm-3m, 2 atoms in the primitive cell, 11.93 Å³ per atom, 5.96 g/cm³", "Neighbours: Ni has 8 Al at 2.49 Å and 6 Ni at 2.88 Å. Al has 8 Ni at 2.49 Å and 6 Al at 2.88 Å.", "Formation energy: −0.666 eV per atom, from ferromagnetic fcc Ni (space group Fm-3m) and fcc Al (space group Fm-3m).", "Magnetism: no moments. No lower state came from starting with parallel spins.", "Band gap (rev-vdW-DF2): none, so it is a metal. The density of states at the Fermi level, averaged over about 0.1 eV, is 0.40 per eV per atom."]}, "run_times": {"this_calculation": ["VASP, rev-vdW-DF2 single point, 4 runs (2 atoms, light settings): from 12 s (13×13×13 k-mesh) to 38 s (13×13×13 k-mesh, spin-polarised) on 16 vCPUs, summing to 1.7 min.", "The learned potential PET-OMat, finite-difference Hessian to precondition DFT's relaxation, 2 runs (2 atoms): 9 s each on 4 vCPUs (Intel Xeon).", "VASP, rev-vdW-DF2 relaxation, 2 runs (2 atoms, 3 steps): 48 s (4,394 k-points) and 58 s (2,048 k-points) on 16 vCPUs.", "VASP, rev-vdW-DF2 single point with band energies (2 atoms, 2,048 k-points, bands at 176 k-points): 19 s on 16 vCPUs (Intel Xeon).", "Together these used 61 vCPU-minutes."]}}